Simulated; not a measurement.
{"formula": "NaYCdF6", "space_group": "P3", "property": "refractive index and optical absorption", "method": {"name": "r²SCAN by independent particles, moved to HSE06's gap, without excitons, local fields, phonons or spin–orbit coupling", "program": "dft", "known_error": "In our tests on 54 crystals with direct gaps over 1.2 eV, it missed the refractive index measured below the gap by 3% on average, while Abbe numbers were about a quarter too high, and absorption near the edge was often only half the measured."}, "notes": ["The onsets rest on HSE06's gap, which is too narrow in such halides, and leave out excitons, which lower a real edge and so take back part of that error. In our tests on five, that gap lay from 1.5 eV under the measured edge of absorption to 0.3 above it.", "The remaining notes are on the crystal's structure and ground state.", "The gap of a halide in r²SCAN is typically 25 to 35% too narrow, by our tests."], "values": {"refractive_index_at_long_wavelengths": 1.54, "electronic_permittivity": 2.37, "refractive_index_at_589_nm": 1.55, "refractive_index_at_589_nm_by_polarisation": {"across c": 1.54, "along c": 1.56}, "birefringence_at_long_wavelengths": 0.012, "birefringence_at_589_nm": 0.012, "abbe_number": 89, "onset_of_direct_absorption_at_1_per_μm_eV": 7.79, "onset_above_band_gap_eV": 0.32, "onset_of_direct_absorption_at_10_per_μm_eV": 8.14, "direct_absorption_at_589_nm_per_μm": 0, "efficiency_of_an_ideal_solar_cell_0.5_μm_thick_by_direct_absorption_percent": 0.0}, "structure": {"cell": {"a": 5.941, "c": 3.527}, "sites": [["Na", "1a", 0, 0, 0], ["Y", "1b", "1/3", "2/3", 0.3118], ["Cd", "1c", "2/3", "1/3", 0.8008], ["F", "3d", 0.091, 0.4008, 0.8094], ["F", "3d", 0.3802, 0.3075, 0.3049]], "relaxed_in": "r²SCAN", "starting_structure": "a calculated one, made by putting other elements into a structure from the Materials Project or the Crystallography Open Database and relaxing it with the learned potential PET-OMat"}, "ground_state": {"method": "r²SCAN", "program": "dft", "energy_above_hull_meV_per_atom": 0, "magnetic_order": "none"}, "notes_on_the_results": {"notes": ["Every transition is moved up by 1.43 eV, which makes the least direct gap 7.59 eV, as in HSE06. The band gap in HSE06 is 7.47 eV, and without phonons nothing is absorbed between the two.", "The transition across r²SCAN's least direct gap, at Γ, is weak: its Kane energy 2|p|²/m is 0.08 eV, as a mean over polarisations (0.00 across c and 0.25 along c). The first transition at that point whose mean Kane energy is 1 eV or more lies 0.22 eV higher.", "The polarisations' onsets lie close together: their spread, from where one reaches 1 per μm to where all do, is 0.03 eV.", "Up to 15 eV, the mean ε₂, smoothed by 0.1 eV, has peaks of 1.1 at 9.3 eV, 3.5 at 12.3 eV and 2.5 at 13.7 eV."]}, "run_times": {"this_property": ["HSE06 single point with band energies (9 atoms, 48 k-points, bands at 1 k-point): 10 s on 16 vCPUs (AMD EPYC).", "r²SCAN single point with independent-particle optics (9 atoms, 162 k-points, 73 bands, k·p interpolation between the k-points): 45 s on 4 vCPUs (Intel Xeon).", "r²SCAN single point with independent-particle optics (9 atoms, 162 k-points, 1 k-point for the optics, 23 empty bands): 20 s on 4 vCPUs (Intel Xeon).", "Together these used 7.0 vCPU-minutes."]}}